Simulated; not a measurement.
{"formula": "C3H7MnNO6", "space_group": "Pna2_1", "property": "effective masses", "method": {"name": "r²SCAN+U+rVV10 without spin–orbit coupling or phonons, as the bare bands' conductivity masses, averaged over each edge's carriers at 300 K", "program": "The DFT code and BoltzTraP2 26.3.1"}, "notes": ["A carrier's mass is the harmonic mean over directions.", "The distance to the next band is the least at one k-point, among the states within 0.1 eV of the edge.", "The moments are held in their order, which a real crystal may have lost at 300 K. Another order, even of nearly the same energy, can halve or double a heavy mass.", "Values are capped at 50 mₑ. A heavier mass is only rough, and the interpolation's noise can make it far too light.", "These masses can depend strongly on the U, and with the same U two codes differed by a quarter in one of our tests. Real carriers in such a crystal may hop as small polarons, which are left out.", "Coordinates of k are in the reciprocal axes of the conventional cell.", "The remaining notes are on the crystal's structure and ground state.", "In our tests on oxides of divalent Mn or Ni, the gap in r²SCAN with a U was mostly too narrow, by up to 1.8 eV.", "r²SCAN+U+rVV10 can choose the wrong magnetic order, or give one to a crystal that really has none."], "caution": "Some of these results are doubtful; see the notes after them.", "structure": {"cell": {"a": 6.795, "b": 9.337, "c": 10.548}, "sites": [["N", "4a", 0.1566, 0.1316, -0.0017], ["H", "4a", 0.0135, 0.1024, 0.0207], ["H", "4a", 0.0617, 0.2342, 0.3688], ["H", "4a", 0.1407, 0.7668, 0.0652], ["H", "4a", 0.163, 0.1691, 0.9069], ["H", "4a", 0.2077, 0.2064, 0.0611], ["H", "4a", 0.1962, 0.9759, 0.344], ["H", "4a", 0.2463, 0.0433, 0.0061], ["Mn", "4a", 0.1054, 0.4963, 0.2091], ["C", "4a", 0.0506, 0.7908, 0.796], ["C", "4a", 0.196, 0.4658, 0.9219], ["C", "4a", 0.2475, 0.2887, 0.6391], ["O", "4a", 0.0175, 0.462, 0.8956], ["O", "4a", 0.0665, 0.7045, 0.7046], ["O", "4a", 0.1505, 0.9018, 0.813], ["O", "4a", 0.1498, 0.4017, 0.6255], ["O", "4a", 0.2306, 0.1989, 0.7271], ["O", "4a", 0.2339, 0.9573, 0.533]], "relaxed_in": "r²SCAN+U+rVV10 (U = 1.7 eV on Mn)", "starting_structure": "a measured one from the Crystallography Open Database"}, "values": {"electron_mass_mₑ": 7.0, "electron_masses_by_direction_mₑ": {"along b": 6.0, "along c": 6.9, "along a": 8.7}, "electron_density_of_states_mass_mₑ": 5.7, "effective_density_of_conduction_states_at_300_K_per_cm3": 3.4e+20, "conduction_bottom_at": "Γ", "distance_to_the_next_conduction_band_of_its_spin_eV": 0.0, "hole_mass_mₑ": "over 50", "hole_masses_by_direction_mₑ": {"along c": "over 50", "along a": "over 50", "along b": "over 50"}, "hole_density_of_states_mass_mₑ": 30, "effective_density_of_valence_states_at_300_K_per_cm3": 4.1e+21, "valence_top_at": "zone-boundary point k = (0, 0, 0.5)", "distance_to_the_next_valence_band_of_its_spin_eV": 0.0}, "ground_state": {"method": "r²SCAN+U+rVV10", "program": "dft", "energy_above_hull_meV_per_atom": 102, "magnetic_order": "antiferromagnetic", "kind_of_order_is_decided_in_this_method": false}, "notes_on_the_results": {"notes": ["Holes, whose edge lies at the zone-boundary point k = (0, 0, 0.5): 95 mₑ along c, 110 along a and 120 along b, with a harmonic mean of 110. Their density-of-states mass, with all bands and valleys, is 30.1 mₑ. Two bands of one spin meet at the edge, to within 5 meV.", "The remaining notes are on the crystal's structure and ground state.", "The magnetic order is undecided, since the lowest states are too close to rank with confidence.", "The gap depends on the order: in r²SCAN+U+rVV10 and on the same k-points, another state, with a net moment of 2.5 μB per formula unit, has a gap that is 0.11 eV narrower."], "on_the_method": {"known_error": "We have no test on magnets or on bands as narrow as its electrons' and holes', whose masses depend strongly on the functional and the U, and whose real carriers often hop as small polarons."}}, "run_times": {"this_property": ["r²SCAN+U+rVV10 single point with band energies, 7 runs (72 atoms, 60 k-points, spin-polarised): from 70 s (bands at 1 k-point) to 8.2 min (bands at 320 k-points) on 16 vCPUs (AMD EPYC), summing to 30 min.", "BoltzTraP2, band interpolation and Boltzmann transport (72 atoms, 20 bands, 311 irreducible k-points): 10 s on 4 vCPUs (AMD EPYC).", "Together these used 8.1 vCPU-hours."]}}